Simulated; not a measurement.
{"material": "Pm-3m YAg(100) on Fd-3m LaRu₂(100)", "family": "joints between two conductors", "design": {"substrate": "LaRu2", "film": "YAg", "fit": 1}, "method": "One abrupt interface between two stoichiometric slabs in vacuum, at 0 K, with the film strained to the substrate. Indices are on the axes of each space group's standard setting. Each crystal was relaxed beforehand in r²SCAN+rVV10 in VASP. The learned potential PET-MAD ranked its faces and endings, and with D3 chose the arrangement, and but for magnetic metals and some other magnets set the film's thinning and inner displacements and each slab's far face, which DFT holds as they are. r²SCAN+rVV10 in our DFT code (PAW, 480 eV, dipole correction) relaxed up to 6 Å on each side of the interface, and the same atoms of each slab alone, for up to three pairs of endings. The values are those of the pair with the highest work of separation less the cost of its two cuts, which is the potential's less what the bare slabs gain in DFT.", "check_against_measurements": {"summary": "The works were compared with published values for 30 pairs. The 6 pairs of solid elements, whose values rest on estimated surface energies, were 0.27 J/m² off (root mean square), but the 24 of a metal on a carbide, nitride or boride, mostly measured as liquid drops and then raised by 28% (the median by which the solid metals' calculated surface energies exceed their liquids' measured surface tensions), were 1.3 J/m² too high on average, and their differences hardly beat predicting none (1.15 against 1.26 J/m²). The work functions of 41 faces, nearly all of elements, were 0.31 eV off, and 0.11 eV too low on average. Works between other compounds, and the distance, are unchecked. About a fifth of the library was added after this comparison: most of its magnets, ordered alloys and semimetals, every crystal of over 24 atoms, and those with Pr, Nd or a noble gas.", "properties": {"work of separation": {"bar": "missed, with an error in a change of 1.18 J/m², against a bar of 0.45 and 1.44 for predicting no change", "least_change_taken_as_resolved": "1.45 J/m²"}, "contact potential": {"bar": "missed, with an error in a change of 0.41 eV, against a bar of 0.30 and 0.82 for predicting no change", "least_change_taken_as_resolved": "0.45 eV"}}}, "warnings": ["Nothing tests how far the two crystals would react in time, or whether this interface could be grown. Other faces, endings or oxygen contents can give very different values."], "substrate": {"formula": "LaRu2", "space_group": "Fd-3m", "lattice_lengths_A": [7.657, 7.657, 7.657], "face": "(100)", "cells_in_the_ending": 1, "outer_planes_before_relaxing": "Ru₂, La at 1.0 Å, Ru₂ at 1.9 Å, La at 2.9 Å", "on_the_relaxed_bare_face": "each element's outermost atom lies at a depth of 0.0 Å for La and 0.1 Å for Ru", "bare_work_function_eV": 3.75}, "film": {"formula": "YAg", "space_group": "Pm-3m", "lattice_lengths_A": [3.61, 3.61, 3.61], "face": "(100)", "cells_in_the_ending": 1, "outer_planes_before_relaxing": "Y, Ag at 1.8 Å", "on_the_relaxed_bare_face": "each element's outermost atom lies at a depth of 0.0 Å for Y and 1.7 Å for Ag", "note": "The lattice lengths are the unstrained crystal's, and the bare levels the strained film's.", "bare_work_function_eV": 3.34}, "fit": "9 cells of YAg(100) on 4 of LaRu₂(100), with [001] along [011], in 117.3 Å² and 156 atoms; the film is strained by +0.0% and +0.0% in the plane and +0.1% along its normal", "values": {"work_of_separation_J_per_m2": 3.0, "shortest_distance_across_A": 2.53, "contact_potential_eV": -0.4}, "standard_errors": {}, "definitions": {"work_of_separation_J_per_m2": "The energy to part the interface into two relaxed slabs, with the film still strained.", "shortest_distance_across_A": "The shortest distance between an atom of the substrate and one of the film.", "contact_potential_eV": "The film's work function less the substrate's, on the bare faces that join."}, "search": ["the learned potential PET-MAD, with D3's dispersion, relaxed 48 placings of 6 pairs of endings, and has a work of separation of 3.07 J/m² for this one", "LaRu₂ ends, before relaxing and in one cell of its face, in Ru₂, La at 1.0 Å, Ru₂ at 1.9 Å, La at 2.9 Å", "YAg ends, before relaxing and in one cell of its face, in Y, Ag at 1.8 Å"], "other_endings": ["in the same DFT with YAg ending in Ag, Y at 1.8 Å, which ranks 0.40 J/m² behind: contact potential +0.30 eV and work of separation 2.60 J/m², with a bare work function of 4.05 eV for YAg and Ag–Ru nearest across (its joined cell's furthest atom, of Ag, moved 1.05 Å)", "in the same DFT with LaRu₂ ending in Ru, La at 1.0 Å, Ru₂ at 1.9 Å, La at 2.9 Å (the cut goes through a plane of Ru₂, and leaves it partly filled, with Ru), which ranks 0.47 J/m² behind: contact potential +0.07 eV and work of separation 2.66 J/m², with a bare work function of 3.28 eV for LaRu₂ and Y–Ru nearest across (its joined cell's furthest atom, of Ru, moved 2.49 Å; less sure, for a rearranged joined cell and a rearranged bare slab)"], "bonding": "shortest distance across 2.53 Å (Y–Ru, the film's atom first); contacts within 1.17 times their covalent radii and 0.7 Å of both atoms' shortest: Y–Ru 20.5 per nm² at 2.53–3.54 Å, Y–La 2.6 per nm² at 3.08–3.49 Å", "structure": {"cell_A": [[10.829, 0.0, 0.0], [0.0, 10.829, 0.0], [0.0, 0.0, 40.32]], "symbols": "La Ru Ru La Ru Ru La Ru Ru La Ru Ru La Ru Ru La Ru Ru La Ru Ru La Ru Ru La Ru Ru La Ru Ru La Ru Ru La Ru Ru La Ru Ru La Ru Ru La Ru Ru La Ru Ru La Ru Ru La Ru Ru La Ru Ru La Ru Ru La Ru Ru La Ru Ru La Ru Ru La Ru Ru La Ru Ru La Ru Ru La Ru Ru La Ru Ru Ag Y Ag Y Ag Y Ag Y Ag Y Ag Y Ag Y Ag Y Ag Y Ag Y Ag Y Ag Y Ag Y Ag Y Ag Y Ag Y Ag Y Ag Y Ag Y Ag Y Ag Y Ag Y Ag Y Ag Y Ag Y Ag Y Ag Y Ag Y Ag Y Ag Y Ag Y Ag Y Ag Y Ag Y Ag Y Ag Y", "substrate_atoms": 84, "positions_from_the_learned_potential_A": [[2.69, 10.82, 6.84], [10.82, 3.93, 7.87], [0.0, 1.44, 7.87], [2.71, 2.7, 8.77], [4.02, 10.82, 9.55], [1.4, 10.82, 9.55], [10.83, 2.7, 10.67], [2.7, 1.3, 11.6], [2.71, 4.08, 11.6], [0.0, 0.0, 12.49], [1.35, 2.71, 13.45], [4.06, 2.71, 13.45], [2.81, 0.05, 14.49], [10.82, 4.09, 15.27], [0.0, 1.33, 15.2], [2.83, 2.72, 16.38], [4.09, 5.36, 17.58], [1.21, 0.07, 17.26], [0.01, 2.79, 17.93], [2.42, 1.12, 19.22], [2.38, 3.95, 19.26], [2.69, 5.4, 6.84], [10.82, 9.35, 7.87], [0.0, 6.85, 7.87], [2.71, 8.11, 8.77], [4.02, 5.4, 9.55], [1.4, 5.41, 9.55], [10.83, 8.11, 10.67], [2.7, 6.72, 11.6], [2.71, 9.5, 11.6], [-0.0, 5.41, 12.49], [1.35, 8.12, 13.45], [4.06, 8.12, 13.45], [2.8, 5.35, 14.46], [0.0, 9.54, 15.17], [10.83, 6.64, 15.17], [2.86, 8.06, 16.12], [4.22, 0.03, 17.53], [1.36, 5.36, 17.26], [0.0, 7.95, 17.62], [2.42, 6.92, 19.04], [2.54, 9.31, 18.68], [8.11, 10.82, 6.84], [5.4, 3.93, 7.87], [5.42, 1.44, 7.87], [8.12, 2.7, 8.77], [9.44, 10.82, 9.55], [6.82, 10.82, 9.55], [5.41, 2.7, 10.67], [8.12, 1.3, 11.6], [8.12, 4.08, 11.6], [5.41, -0.0, 12.49], [6.77, 2.71, 13.45], [9.48, 2.71, 13.45], [8.02, 0.05, 14.49], [5.41, 4.07, 15.49], [5.41, 1.38, 15.46], [8.0, 2.72, 16.38], [9.47, 5.35, 17.25], [6.61, 0.03, 17.54], [5.42, 2.8, 18.52], [8.43, 1.13, 19.23], [8.45, 3.96, 19.27], [8.11, 5.4, 6.84], [5.4, 9.35, 7.87], [5.42, 6.85, 7.87], [8.12, 8.11, 8.77], [9.44, 5.4, 9.55], [6.82, 5.41, 9.55], [5.41, 8.11, 10.67], [8.12, 6.72, 11.6], [8.12, 9.5, 11.6], [5.41, 5.41, 12.49], [6.77, 8.12, 13.45], [9.48, 8.12, 13.45], [8.02, 5.35, 14.47], [5.42, 9.51, 15.4], [5.4, 6.68, 15.43], [7.97, 8.07, 16.11], [9.62, 0.08, 17.26], [6.75, 5.36, 17.6], [5.42, 7.94, 18.36], [8.43, 6.93, 19.06], [8.28, 9.32, 18.68], [5.41, 0.44, 33.48], [3.6, 2.24, 31.77], [5.41, 0.44, 29.94], [3.6, 2.24, 28.16], [5.41, 0.44, 26.35], [3.55, 2.24, 24.64], [5.41, 0.4, 22.96], [3.5, 2.23, 21.32], [9.02, 0.44, 33.48], [7.21, 2.24, 31.77], [9.02, 0.44, 29.94], [7.21, 2.24, 28.16], [9.02, 0.44, 26.35], [7.26, 2.25, 24.64], [9.22, 0.38, 22.78], [7.32, 2.24, 21.32], [1.8, 0.44, 33.48], [10.82, 2.24, 31.77], [1.8, 0.44, 29.94], [10.82, 2.24, 28.16], [1.8, 0.44, 26.35], [10.82, 2.27, 24.57], [1.59, 0.37, 22.78], [10.82, 2.26, 20.95], [5.41, 7.66, 33.48], [3.6, 9.46, 31.77], [5.41, 7.66, 29.94], [3.6, 9.46, 28.16], [5.41, 7.66, 26.35], [3.56, 9.43, 24.56], [5.41, 7.69, 22.7], [3.53, 9.59, 21.08], [9.02, 7.66, 33.48], [7.21, 9.46, 31.77], [9.02, 7.66, 29.94], [7.21, 9.46, 28.16], [9.02, 7.66, 26.35], [7.25, 9.43, 24.56], [9.26, 7.54, 22.33], [7.29, 9.59, 21.08], [1.8, 7.66, 33.48], [10.82, 9.46, 31.77], [1.8, 7.66, 29.94], [10.82, 9.46, 28.16], [1.8, 7.66, 26.35], [10.82, 9.35, 24.43], [1.57, 7.54, 22.36], [10.83, 9.77, 20.29], [5.41, 4.05, 33.48], [3.6, 5.85, 31.77], [5.41, 4.05, 29.94], [3.6, 5.85, 28.16], [5.41, 4.05, 26.35], [3.57, 5.89, 24.53], [5.41, 4.02, 22.96], [3.67, 5.66, 20.94], [9.02, 4.05, 33.48], [7.21, 5.85, 31.77], [9.02, 4.05, 29.94], [7.21, 5.85, 28.16], [9.02, 4.05, 26.35], [7.25, 5.89, 24.52], [9.21, 4.19, 22.68], [7.16, 5.66, 20.93], [1.8, 4.05, 33.48], [10.82, 5.85, 31.77], [1.8, 4.05, 29.94], [10.82, 5.85, 28.16], [1.8, 4.05, 26.35], [10.82, 5.91, 24.5], [1.62, 4.19, 22.7], [0.01, 5.65, 20.24]], "relaxed_positions_A": [[2.69, 10.82, 6.84], [10.82, 3.93, 7.87], [0.0, 1.44, 7.87], [2.71, 2.7, 8.77], [4.02, 10.82, 9.55], [1.4, 10.82, 9.55], [10.83, 2.7, 10.67], [2.7, 1.3, 11.6], [2.71, 4.08, 11.6], [0.0, 0.0, 12.49], [1.35, 2.71, 13.45], [4.06, 2.71, 13.45], [2.82, 0.02, 14.48], [10.83, 4.12, 15.37], [-0.01, 1.38, 15.25], [2.8, 2.67, 16.34], [4.03, 5.34, 17.58], [1.26, 0.01, 17.25], [-0.0, 2.65, 18.0], [2.37, 1.21, 19.32], [2.37, 3.93, 19.29], [2.69, 5.4, 6.84], [10.82, 9.35, 7.87], [0.0, 6.85, 7.87], [2.71, 8.11, 8.77], [4.02, 5.4, 9.55], [1.4, 5.41, 9.55], [10.83, 8.11, 10.67], [2.7, 6.72, 11.6], [2.71, 9.5, 11.6], [0.0, 5.41, 12.49], [1.35, 8.12, 13.45], [4.06, 8.12, 13.45], [2.8, 5.36, 14.44], [-0.01, 9.55, 15.2], [10.83, 6.64, 15.17], [2.83, 8.08, 16.16], [4.21, 0.05, 17.56], [1.4, 5.28, 17.29], [-0.0, 7.91, 17.68], [2.34, 6.96, 19.1], [2.5, 9.36, 18.81], [8.11, 10.82, 6.84], [5.4, 3.93, 7.87], [5.42, 1.44, 7.87], [8.12, 2.7, 8.77], [9.44, 10.82, 9.55], [6.82, 10.82, 9.55], [5.41, 2.7, 10.67], [8.12, 1.3, 11.6], [8.12, 4.08, 11.6], [5.41, 0.0, 12.49], [6.77, 2.71, 13.45], [9.48, 2.71, 13.45], [8.0, 0.02, 14.48], [5.41, 4.08, 15.55], [5.41, 1.44, 15.52], [8.02, 2.68, 16.34], [9.42, 5.28, 17.29], [6.62, 0.06, 17.57], [5.42, 2.83, 18.54], [8.45, 1.21, 19.32], [8.47, 3.93, 19.3], [8.11, 5.4, 6.84], [5.4, 9.35, 7.87], [5.42, 6.85, 7.87], [8.12, 8.11, 8.77], [9.44, 5.4, 9.55], [6.82, 5.41, 9.55], [5.41, 8.11, 10.67], [8.12, 6.72, 11.6], [8.12, 9.5, 11.6], [5.41, 5.41, 12.49], [6.77, 8.12, 13.45], [9.48, 8.12, 13.45], [8.02, 5.36, 14.44], [5.4, 9.46, 15.49], [5.42, 6.69, 15.43], [8.0, 8.08, 16.16], [9.57, 0.01, 17.25], [6.8, 5.35, 17.57], [5.41, 7.91, 18.36], [8.49, 6.96, 19.1], [8.33, 9.36, 18.81], [5.41, 0.44, 33.58], [3.61, 2.24, 31.87], [5.42, 0.44, 30.05], [3.61, 2.24, 28.26], [5.41, 0.44, 26.46], [3.56, 2.25, 24.69], [5.41, 0.42, 23.04], [3.52, 2.23, 21.38], [9.02, 0.44, 33.58], [7.22, 2.24, 31.87], [9.03, 0.44, 30.05], [7.22, 2.24, 28.26], [9.02, 0.44, 26.46], [7.27, 2.25, 24.69], [9.23, 0.35, 22.85], [7.31, 2.23, 21.38], [1.8, 0.44, 33.58], [10.83, 2.24, 31.87], [1.81, 0.44, 30.05], [10.83, 2.24, 28.26], [1.8, 0.44, 26.46], [10.83, 2.28, 24.61], [1.6, 0.35, 22.85], [10.83, 2.24, 21.05], [5.41, 7.66, 33.58], [3.61, 9.46, 31.87], [5.42, 7.66, 30.05], [3.61, 9.46, 28.26], [5.41, 7.66, 26.46], [3.57, 9.42, 24.59], [5.41, 7.65, 22.74], [3.57, 9.61, 21.08], [9.02, 7.66, 33.58], [7.22, 9.46, 31.87], [9.03, 7.66, 30.05], [7.22, 9.46, 28.26], [9.02, 7.66, 26.46], [7.26, 9.42, 24.59], [9.25, 7.57, 22.4], [7.26, 9.61, 21.08], [1.8, 7.66, 33.58], [10.83, 9.46, 31.87], [1.81, 7.66, 30.05], [10.83, 9.46, 28.26], [1.8, 7.66, 26.46], [10.83, 9.34, 24.49], [1.58, 7.57, 22.4], [10.83, 9.76, 20.38], [5.41, 4.05, 33.58], [3.61, 5.85, 31.87], [5.42, 4.05, 30.05], [3.61, 5.85, 28.26], [5.41, 4.05, 26.46], [3.58, 5.9, 24.57], [5.41, 4.04, 23.0], [3.66, 5.67, 20.93], [9.02, 4.05, 33.58], [7.22, 5.85, 31.87], [9.03, 4.05, 30.05], [7.22, 5.85, 28.26], [9.02, 4.05, 26.46], [7.25, 5.9, 24.57], [9.2, 4.19, 22.75], [7.16, 5.67, 20.93], [1.8, 4.05, 33.58], [10.83, 5.85, 31.87], [1.81, 4.05, 30.05], [10.83, 5.85, 28.26], [1.8, 4.05, 26.46], [10.83, 5.91, 24.54], [1.63, 4.19, 22.76], [-0.0, 5.64, 20.33]], "largest_force_eV_per_A": 0.092}, "run_times": ["structure search with the learned potential PET-MAD and D3 (156 atoms): 295 s on 16 vCPUs (AMD EPYC).", "r²SCAN+rVV10 relaxation of a slab in our DFT code, 5 runs (84 to 156 atoms): 659 to 2,040 s each on 16 vCPUs (Intel Xeon).", "r²SCAN+rVV10 single point of a slab in our DFT code, 3 runs (156 atoms): 414 to 737 s each on 60 vCPUs (AMD EPYC, Intel Xeon).", "r²SCAN+rVV10 single point of a slab in our DFT code, 4 runs (72 to 84 atoms): 94 to 462 s each on 16 vCPUs (Intel Xeon).", "r²SCAN+rVV10 relaxation of a slab in our DFT code, 2 runs (72 atoms): 130 to 624 s each on 16 vCPUs (Intel Xeon)."]}